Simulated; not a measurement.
{"material": "amorphous HfSiO₄ on Si", "family": "amorphous insulators on silicon, germanium and other cubic channels", "design": {"channel": "Si", "host": "Hf", "guest": "Si", "share": 0.5, "nitrogen": 0}, "what": "one periodic stack of amorphous HfSiO₄ and Si(001), with two interfaces", "formula": "Hf20O96Si108", "method": "A stack is periodic, with two abrupt interfaces on Si(001), and has no native oxide, interlayer, hydrogen or fixed charge. The insulator has just enough extra anions to take the electrons of the faces' cut bonds. The insulator was melted and quenched between the faces by the learned potential PET-MAD, with every mass set to 25 u, under restraints that keep the channel whole, its back bonds free of anions, the anions apart and the film unpolarised. Then r²SCAN relaxed it for up to about eight steps at one k-point, with the channel's inner planes held, and lined up the two sides by the potentials at their atoms. The insulator's edges are medians over 6 cells of the glass alone, which PET-MAD quenched and r²SCAN relaxed. They are from PBE0 with 1/ε∞ of exact exchange, in one snapshot of PET-MAD's zero-point and 300 K vibrations. The channel's edges are HSE06's at r²SCAN's lattice, with the valence edge raised as spin–orbit coupling raises r²SCAN's. The code is our DFT code, but for the channel's lattice and spin–orbit shift and the glass's ε∞, which are VASP's.", "check_against_measurements": {"summary": "This method failed its check, against internal photoemission from one group on 12 channels and photoemission from seven groups on silicon. Between channels, a change in the insulator's conduction edge over the channel's valence edge was 0.68 eV off (root mean square), where 0.5 was allowed and predicting no change gives 0.70. A change of insulator was 0.69 eV off for electrons, against 0.64, and 0.87 for holes, against 0.92. Without silica, both were about twice as far off as predicting no change. Against internal photoemission, the conduction edges of insulators other than silica lay 0.5 eV too low on silicon, on average, and 0.5 eV too high on germanium. Barriers for holes were 0.7 eV too high on average, and Al₂O₃'s and HfO₂'s on silicon 0.9 to 2.3 eV too high. Nine of the alloy channels weren't compared, SiGe among them. The channel's gap, which the barrier for electrons subtracts, is unchecked, as are the density, the permittivity and the bonds.", "properties": {}}, "caveats": ["The potential feels no long-range field, and it sets where the ions near the interface end up, and so the interface's dipole. Melting eight pairs again in r²SCAN moved their mean barriers by up to 0.7 eV, and the standard errors leave that out.", "A stack has a gap if r²SCAN gives it over 0.3 eV at its one k-point. The others are averaged in, and the mean is unsound if they are the majority.", "By our own rule, a cell is partly crystallised if its cations' strongest Bragg peak is over half a perfect crystal's. Glassy ones have 0.15 to 0.4 of it, and some lie between.", "The hybrid's gaps of these glasses can miss those of real films by about 2 eV either way. Silica's is 9.9 eV against a measured 8.9 (Afanas'ev and Stesmans, 2000)."], "against_photoemission": "This very pair wasn't compared. In the check's Si₀.₆Hf₀.₄O₂ on Si, the insulator's conduction edge over the channel's valence edge is 0.28 eV above one group's measured value, and the barrier for holes is 1.22 eV above one group's measured value. This design may miss by another amount.", "this_stack": {"electron_barrier_ev": 1.455, "hole_barrier_ev": 4.989, "r2scan_gap_at_one_k_point_ev": 1.207}, "mean_of_all_stacks": {"electron_barrier_ev": 2.075, "hole_barrier_ev": 4.368, "percent_with_a_gap": 100.0}, "partly_crystallised": false, "strongest_bragg_peak_of_the_cations": 0.167, "mean_atom_of_the_channel_faces": {"bonds_to_insulator_anions": 2.062, "bonds_to_insulator_cations": 0.0, "bonds_along_the_face": 0.0, "share_with_under_four_bonds": 0.0}, "largest_force_left_ev_angstrom": 0.067, "quench_ps": 13.8, "structure_from_learned_potential": {"lattice_angstrom": [[10.88, 0.0, 0.0], [0.0, 10.88, 0.0], [0.0, 0.0, 31.441]], "sites_fractional": [["Si", 0.9726, 0.9776, 0.4303], ["Si", 0.273, 0.2557, 0.4384], ["Si", 0.9728, 0.4732, 0.4387], ["Si", 0.2657, 0.7865, 0.4224], ["Si", 0.4761, 0.9862, 0.4313], ["Si", 0.7641, 0.2645, 0.4342], ["Si", 0.4701, 0.4748, 0.4383], ["Si", 0.7648, 0.7729, 0.4317], ["Si", 0.1233, 0.3689, 0.396], ["Si", 0.3746, 0.129, 0.3886], ["Si", 0.1187, 0.8868, 0.383], ["Si", 0.3725, 0.6211, 0.3916], ["Si", 0.6187, 0.3759, 0.3932], ["Si", 0.8697, 0.1258, 0.3896], ["Si", 0.6221, 0.8776, 0.3894], ["Si", 0.8749, 0.6217, 0.3927], ["Si", 0.0021, 0.2492, 0.348], ["Si", 0.2513, 0.0078, 0.3439], ["Si", 0.9971, 0.7451, 0.3461], ["Si", 0.2447, 0.4962, 0.3487], ["Si", 0.5023, 0.2518, 0.3466], ["Si", 0.747, 0.001, 0.3459], ["Si", 0.4994, 0.746, 0.3471], ["Si", 0.7469, 0.5004, 0.3483], ["Si", 0.125, 0.125, 0.3028], ["Si", 0.375, 0.375, 0.3028], ["Si", 0.125, 0.625, 0.3028], ["Si", 0.375, 0.875, 0.3028], ["Si", 0.625, 0.125, 0.3028], ["Si", 0.875, 0.375, 0.3028], ["Si", 0.625, 0.625, 0.3028], ["Si", 0.875, 0.875, 0.3028], ["Si", 0.0, 0.0, 0.2595], ["Si", 0.25, 0.25, 0.2595], ["Si", 0.0, 0.5, 0.2595], ["Si", 0.25, 0.75, 0.2595], ["Si", 0.5, 0.0, 0.2595], ["Si", 0.75, 0.25, 0.2595], ["Si", 0.5, 0.5, 0.2595], ["Si", 0.75, 0.75, 0.2595], ["Si", 0.125, 0.375, 0.2163], ["Si", 0.375, 0.125, 0.2163], ["Si", 0.125, 0.875, 0.2163], ["Si", 0.375, 0.625, 0.2163], ["Si", 0.625, 0.375, 0.2163], ["Si", 0.875, 0.125, 0.2163], ["Si", 0.625, 0.875, 0.2163], ["Si", 0.875, 0.625, 0.2163], ["Si", 0.0, 0.25, 0.173], ["Si", 0.25, 0.0, 0.173], ["Si", 0.0, 0.75, 0.173], ["Si", 0.25, 0.5, 0.173], ["Si", 0.5, 0.25, 0.173], ["Si", 0.75, 0.0, 0.173], ["Si", 0.5, 0.75, 0.173], ["Si", 0.75, 0.5, 0.173], ["Si", 0.125, 0.125, 0.1298], ["Si", 0.375, 0.375, 0.1298], ["Si", 0.125, 0.625, 0.1298], ["Si", 0.375, 0.875, 0.1298], ["Si", 0.625, 0.125, 0.1298], ["Si", 0.875, 0.375, 0.1298], ["Si", 0.625, 0.625, 0.1298], ["Si", 0.875, 0.875, 0.1298], ["Si", 0.0031, 0.9973, 0.0866], ["Si", 0.255, 0.2482, 0.0847], ["Si", 0.0017, 0.5011, 0.0856], ["Si", 0.248, 0.7519, 0.0878], ["Si", 0.5046, 0.9986, 0.0869], ["Si", 0.7432, 0.2564, 0.0873], ["Si", 0.5092, 0.4941, 0.0858], ["Si", 0.7545, 0.7479, 0.0831], ["Si", 0.1337, 0.3802, 0.0426], ["Si", 0.3882, 0.1248, 0.0416], ["Si", 0.1253, 0.8719, 0.0417], ["Si", 0.383, 0.6292, 0.049], ["Si", 0.6239, 0.3678, 0.0382], ["Si", 0.8746, 0.13, 0.0494], ["Si", 0.6323, 0.8831, 0.0414], ["Si", 0.8833, 0.622, 0.0374], ["Si", 0.9808, 0.2682, 0.0073], ["Si", 0.2807, 0.9721, 0.0033], ["Si", 0.0379, 0.7227, 0.9941], ["Si", 0.2511, 0.527, 0.0035], ["Si", 0.5215, 0.1822, 0.9837], ["Si", 0.7501, 0.028, 0.0005], ["Si", 0.4843, 0.768, 0.0045], ["Si", 0.7817, 0.4675, 0.9953], ["O", 0.3737, 0.3724, 0.5693], ["O", 0.0201, 0.522, 0.4833], ["O", 0.5548, 0.2489, 0.7132], ["O", 0.3708, 0.8578, 0.9905], ["O", 0.1901, 0.995, 0.621], ["O", 0.6535, 0.6347, 0.5484], ["Hf", 0.5547, 0.6863, 0.7967], ["O", 0.51, 0.4894, 0.8177], ["O", 0.041, 0.1693, 0.9748], ["O", 0.2725, 0.696, 0.8919], ["O", 0.7297, 0.8177, 0.7941], ["Si", 0.4088, 0.4038, 0.9293], ["O", 0.714, 0.1997, 0.478], ["O", 0.12, 0.6616, 0.6825], ["O", 0.9472, 0.7234, 0.7574], ["O", 0.6557, 0.4512, 0.5991], ["O", 0.4523, 0.3524, 0.65], ["O", 0.6272, 0.2915, 0.8527], ["O", 0.5222, 0.0569, 0.4745], ["Si", 0.1269, 0.1203, 0.6023], ["O", 0.8695, 0.9837, 0.7492], ["Si", 0.1208, 0.5582, 0.6424], ["O", 0.5441, 0.7001, 0.9629], ["O", 0.0622, 0.6466, 0.6071], ["O", 0.6875, 0.7218, 0.4722], ["O", 0.8662, 0.2427, 0.8863], ["O", 0.817, 0.9623, 0.9601], ["O", 0.3389, 0.3047, 0.8027], ["O", 0.888, 0.3632, 0.98], ["O", 0.4801, 0.0657, 0.9533], ["Hf", 0.8678, 0.4298, 0.8934], ["O", 0.0983, 0.2929, 0.8314], ["Hf", 0.595, 0.0042, 0.5876], ["O", 0.144, 0.2017, 0.9023], ["Si", 0.4881, 0.0259, 0.9043], ["Hf", 0.1062, 0.6355, 0.8768], ["O", 0.5847, 0.85, 0.6246], ["Hf", 0.9622, 0.384, 0.7103], ["O", 0.1674, 0.528, 0.8242], ["O", 0.5141, 0.8423, 0.7558], ["Si", 0.586, 0.6627, 0.5042], ["Hf", 0.8066, 0.174, 0.7536], ["O", 0.6119, 0.4746, 0.6963], ["O", 0.6794, 0.5882, 0.7652], ["Si", 0.1164, 0.101, 0.9388], ["O", 0.6872, 0.9992, 0.5328], ["Si", 0.7226, 0.4975, 0.729], ["O", 0.2061, 0.9223, 0.5155], ["Hf", 0.9281, 0.8528, 0.8017], ["O", 0.6699, 0.0812, 0.7865], ["Si", 0.7197, 0.8131, 0.6399], ["O", 0.2025, 0.2464, 0.6113], ["Hf", 0.9041, 0.0297, 0.6682], ["O", 0.4998, 0.0149, 0.7063], ["O", 0.6693, 0.1495, 0.9854], ["O", 0.2328, 0.1643, 0.4789], ["Si", 0.1331, 0.7846, 0.5064], ["O", 0.3369, 0.4857, 0.9632], ["O", 0.9326, 0.4686, 0.8338], ["O", 0.7539, 0.7657, 0.8995], ["O", 0.0191, 0.5128, 0.9104], ["O", 0.229, 0.0249, 0.9574], ["O", 0.99, 0.7654, 0.8567], ["Hf", 0.0083, 0.14, 0.8571], ["O", 0.3899, 0.6533, 0.7789], ["Hf", 0.635, 0.6448, 0.9137], ["O", 0.3151, 0.766, 0.6138], ["Si", 0.5882, 0.4323, 0.8568], ["Hf", 0.7234, 0.1345, 0.8487], ["O", 0.0336, 0.0314, 0.4742], ["O", 0.785, 0.3629, 0.7429], ["O", 0.4296, 0.8892, 0.9045], ["Si", 0.376, 0.7876, 0.873], ["O", 0.3685, 0.8834, 0.4421], ["O", 0.5076, 0.7129, 0.8606], ["Si", 0.4032, 0.9248, 0.733], ["O", 0.0036, 0.7657, 0.9452], ["O", 0.4319, 0.9796, 0.568], ["O", 0.7193, 0.0802, 0.6977], ["O", 0.0085, 0.8802, 0.6753], ["Hf", 0.6868, 0.9222, 0.7466], ["O", 0.1016, 0.8963, 0.7885], ["Hf", 0.3418, 0.4774, 0.7857], ["O", 0.8661, 0.3678, 0.4471], ["Si", 0.2384, 0.3829, 0.5912], ["O", 0.9915, 0.1212, 0.6254], ["O", 0.4115, 0.1132, 0.8729], ["O", 0.3887, 0.4327, 0.7278], ["O", 0.1091, 0.1139, 0.5507], ["O", 0.9358, 0.2001, 0.7062], ["O", 0.0288, 0.0143, 0.9093], ["Hf", 0.029, 0.5774, 0.5453], ["O", 0.7533, 0.5163, 0.945], ["Hf", 0.5291, 0.3231, 0.5941], ["O", 0.063, 0.4202, 0.7601], ["O", 0.6296, 0.029, 0.8865], ["Hf", 0.8925, 0.8764, 0.9116], ["O", 0.3232, 0.9976, 0.7682], ["O", 0.5745, 0.1438, 0.6338], ["O", 0.874, 0.9912, 0.8507], ["Hf", 0.1994, 0.8359, 0.6529], ["O", 0.246, 0.488, 0.6295], ["O", 0.711, 0.5169, 0.8647], ["Si", 0.5781, 0.1273, 0.6852], ["O", 0.7935, 0.941, 0.6256], ["O", 0.8698, 0.8752, 0.4444], ["O", 0.848, 0.5441, 0.7034], ["Hf", 0.3513, 0.8199, 0.556], ["Hf", 0.9391, 0.7147, 0.6986], ["O", 0.5318, 0.539, 0.4804], ["O", 0.9978, 0.757, 0.5214], ["O", 0.1656, 0.7464, 0.4583], ["Si", 0.6263, 0.1128, 0.5068], ["Si", 0.2286, 0.9519, 0.8056], ["O", 0.7558, 0.808, 0.6923], ["O", 0.5754, 0.1909, 0.5488], ["O", 0.2175, 0.6979, 0.5363], ["O", 0.4849, 0.2971, 0.9525], ["O", 0.8839, 0.1901, 0.8079], ["Si", 0.1483, 0.0645, 0.5048], ["O", 0.18, 0.0696, 0.8329], ["O", 0.3117, 0.8614, 0.7005], ["O", 0.3723, 0.3647, 0.4526], ["O", 0.1484, 0.6234, 0.9851], ["O", 0.7626, 0.6788, 0.6223], ["Si", 0.494, 0.3818, 0.697], ["Si", 0.736, 0.5705, 0.5845], ["O", 0.4756, 0.7525, 0.5173], ["O", 0.1335, 0.4304, 0.5595], ["O", 0.3115, 0.8555, 0.8328], ["O", 0.0334, 0.4462, 0.6593], ["Si", 0.0586, 0.4244, 0.8121], ["Hf", 0.2839, 0.2268, 0.8543], ["O", 0.321, 0.3693, 0.8911], ["O", 0.5202, 0.4775, 0.9025], ["O", 0.865, 0.5295, 0.5654]]}, "structure_after_r2scan": {"lattice_angstrom": [[10.88, 0.0, 0.0], [0.0, 10.88, 0.0], [0.0, 0.0, 31.441]], "sites_fractional": [["Si", 0.9736, 0.9756, 0.4289], ["Si", 0.2748, 0.254, 0.4372], ["Si", 0.9741, 0.4717, 0.4387], ["Si", 0.2653, 0.785, 0.4222], ["Si", 0.4756, 0.9824, 0.4307], ["Si", 0.7667, 0.2649, 0.4335], ["Si", 0.4715, 0.4711, 0.4369], ["Si", 0.7676, 0.7711, 0.4304], ["Si", 0.1239, 0.3677, 0.3964], ["Si", 0.3758, 0.1264, 0.3883], ["Si", 0.1206, 0.8857, 0.3823], ["Si", 0.3722, 0.6194, 0.392], ["Si", 0.6205, 0.3741, 0.3926], ["Si", 0.871, 0.1254, 0.3894], ["Si", 0.623, 0.876, 0.3893], ["Si", 0.8773, 0.6199, 0.3927], ["Si", 0.0025, 0.2491, 0.3477], ["Si", 0.2515, 0.0076, 0.3433], ["Si", 0.9973, 0.7448, 0.3457], ["Si", 0.2448, 0.4956, 0.3485], ["Si", 0.5026, 0.251, 0.3461], ["Si", 0.747, 0.0008, 0.3457], ["Si", 0.4988, 0.7453, 0.3471], ["Si", 0.7479, 0.5002, 0.3479], ["Si", 0.125, 0.125, 0.3028], ["Si", 0.375, 0.375, 0.3028], ["Si", 0.125, 0.625, 0.3028], ["Si", 0.375, 0.875, 0.3028], ["Si", 0.625, 0.125, 0.3028], ["Si", 0.875, 0.375, 0.3028], ["Si", 0.625, 0.625, 0.3028], ["Si", 0.875, 0.875, 0.3028], ["Si", 0.0, 0.0, 0.2595], ["Si", 0.25, 0.25, 0.2595], ["Si", 0.0, 0.5, 0.2595], ["Si", 0.25, 0.75, 0.2595], ["Si", 0.5, 0.0, 0.2595], ["Si", 0.75, 0.25, 0.2595], ["Si", 0.5, 0.5, 0.2595], ["Si", 0.75, 0.75, 0.2595], ["Si", 0.125, 0.375, 0.2163], ["Si", 0.375, 0.125, 0.2163], ["Si", 0.125, 0.875, 0.2163], ["Si", 0.375, 0.625, 0.2163], ["Si", 0.625, 0.375, 0.2163], ["Si", 0.875, 0.125, 0.2163], ["Si", 0.625, 0.875, 0.2163], ["Si", 0.875, 0.625, 0.2163], ["Si", 0.0, 0.25, 0.173], ["Si", 0.25, 0.0, 0.173], ["Si", 0.0, 0.75, 0.173], ["Si", 0.25, 0.5, 0.173], ["Si", 0.5, 0.25, 0.173], ["Si", 0.75, 0.0, 0.173], ["Si", 0.5, 0.75, 0.173], ["Si", 0.75, 0.5, 0.173], ["Si", 0.125, 0.125, 0.1298], ["Si", 0.375, 0.375, 0.1298], ["Si", 0.125, 0.625, 0.1298], ["Si", 0.375, 0.875, 0.1298], ["Si", 0.625, 0.125, 0.1298], ["Si", 0.875, 0.375, 0.1298], ["Si", 0.625, 0.625, 0.1298], ["Si", 0.875, 0.875, 0.1298], ["Si", 0.0007, 0.9991, 0.0867], ["Si", 0.2536, 0.248, 0.0843], ["Si", 0.002, 0.4992, 0.086], ["Si", 0.2484, 0.7505, 0.0879], ["Si", 0.503, 0.9987, 0.0867], ["Si", 0.7416, 0.2566, 0.0868], ["Si", 0.5094, 0.4932, 0.086], ["Si", 0.7529, 0.748, 0.0836], ["Si", 0.1298, 0.378, 0.0414], ["Si", 0.3804, 0.1187, 0.0412], ["Si", 0.1204, 0.8697, 0.0431], ["Si", 0.3802, 0.6239, 0.0485], ["Si", 0.6141, 0.3614, 0.0368], ["Si", 0.8696, 0.1275, 0.0481], ["Si", 0.629, 0.8806, 0.0411], ["Si", 0.879, 0.6177, 0.0389], ["Si", 0.9762, 0.2655, 0.006], ["Si", 0.2737, 0.9656, 0.0038], ["Si", 0.031, 0.7204, 0.998], ["Si", 0.2455, 0.5263, 0.0025], ["Si", 0.5098, 0.1759, 0.9841], ["Si", 0.7408, 0.0279, 0.9995], ["Si", 0.4795, 0.765, 0.0049], ["Si", 0.7748, 0.4643, 0.9982], ["O", 0.3739, 0.3639, 0.5701], ["O", 0.021, 0.5192, 0.4845], ["O", 0.5434, 0.2353, 0.7119], ["O", 0.3654, 0.8531, 0.9904], ["O", 0.1869, 0.9752, 0.6165], ["O", 0.6687, 0.6151, 0.5451], ["Hf", 0.5519, 0.6765, 0.7964], ["O", 0.5135, 0.4776, 0.8188], ["O", 0.0351, 0.1708, 0.9719], ["O", 0.2541, 0.682, 0.8838], ["O", 0.7163, 0.8094, 0.7928], ["Si", 0.3957, 0.3957, 0.9276], ["O", 0.7163, 0.1979, 0.4772], ["O", 0.1099, 0.6383, 0.6861], ["O", 0.9341, 0.7113, 0.7578], ["O", 0.6636, 0.4399, 0.5994], ["O", 0.4508, 0.3431, 0.6481], ["O", 0.6176, 0.2743, 0.8536], ["O", 0.5222, 0.0542, 0.4739], ["Si", 0.1268, 0.1058, 0.6007], ["O", 0.861, 0.972, 0.7484], ["Si", 0.1181, 0.544, 0.644], ["O", 0.5389, 0.6981, 0.9625], ["O", 0.0866, 0.6519, 0.6097], ["O", 0.6934, 0.7175, 0.4715], ["O", 0.8653, 0.2377, 0.8861], ["O", 0.8013, 0.9643, 0.9573], ["O", 0.3455, 0.2872, 0.8014], ["O", 0.8811, 0.3604, 0.9777], ["O", 0.4778, 0.0533, 0.9529], ["Hf", 0.8652, 0.4204, 0.9018], ["O", 0.0942, 0.2788, 0.8275], ["Hf", 0.5965, 0.9982, 0.585], ["O", 0.1385, 0.1905, 0.8998], ["Si", 0.4759, 0.0108, 0.9044], ["Hf", 0.0887, 0.6104, 0.8694], ["O", 0.5827, 0.8433, 0.6221], ["Hf", 0.9478, 0.3703, 0.7057], ["O", 0.1733, 0.5076, 0.8161], ["O", 0.5041, 0.8297, 0.7531], ["Si", 0.5957, 0.6524, 0.5027], ["Hf", 0.8012, 0.161, 0.753], ["O", 0.6002, 0.4649, 0.6973], ["O", 0.6779, 0.5749, 0.7659], ["Si", 0.1091, 0.0935, 0.9376], ["O", 0.6897, 0.9957, 0.531], ["Si", 0.7147, 0.486, 0.7284], ["O", 0.207, 0.9204, 0.5149], ["Hf", 0.9167, 0.8412, 0.8021], ["O", 0.6621, 0.0714, 0.7853], ["Si", 0.7162, 0.8052, 0.6384], ["O", 0.2043, 0.2307, 0.6114], ["Hf", 0.9025, 0.0155, 0.6677], ["O", 0.4934, 0.0003, 0.7037], ["O", 0.6599, 0.1485, 0.9841], ["O", 0.2342, 0.1633, 0.4786], ["Si", 0.1332, 0.7844, 0.5058], ["O", 0.324, 0.4834, 0.9601], ["O", 0.9545, 0.4741, 0.8392], ["O", 0.7459, 0.7548, 0.8992], ["O", 0.0118, 0.5163, 0.9148], ["O", 0.2202, 0.0193, 0.9579], ["O", 0.9779, 0.751, 0.8561], ["Hf", 0.0005, 0.1316, 0.8561], ["O", 0.3924, 0.6365, 0.7764], ["Hf", 0.6263, 0.6359, 0.9143], ["O", 0.3254, 0.7567, 0.6102], ["Si", 0.5878, 0.4173, 0.8582], ["Hf", 0.7128, 0.1181, 0.8478], ["O", 0.0339, 0.0288, 0.4733], ["O", 0.775, 0.3488, 0.7398], ["O", 0.4108, 0.876, 0.9034], ["Si", 0.363, 0.7752, 0.87], ["O", 0.3686, 0.8796, 0.4438], ["O", 0.4973, 0.7021, 0.8596], ["Si", 0.3924, 0.9069, 0.7284], ["O", 0.9836, 0.77, 0.9516], ["O", 0.4337, 0.9749, 0.5656], ["O", 0.7115, 0.0692, 0.6966], ["O", 0.0045, 0.8649, 0.6744], ["Hf", 0.6748, 0.9128, 0.7443], ["O", 0.0904, 0.881, 0.7886], ["Hf", 0.3462, 0.461, 0.7859], ["O", 0.8664, 0.3684, 0.4488], ["Si", 0.2401, 0.3701, 0.5935], ["O", 0.9943, 0.1058, 0.6256], ["O", 0.3994, 0.1015, 0.874], ["O", 0.3769, 0.4158, 0.7264], ["O", 0.1072, 0.1094, 0.5494], ["O", 0.9284, 0.186, 0.7045], ["O", 0.0197, 0.0065, 0.9085], ["Hf", 0.0384, 0.5738, 0.5447], ["O", 0.7442, 0.5136, 0.9476], ["Hf", 0.5319, 0.3156, 0.5931], ["O", 0.0365, 0.4038, 0.7575], ["O", 0.6148, 0.0107, 0.8832], ["Hf", 0.8828, 0.8682, 0.9133], ["O", 0.308, 0.9803, 0.7623], ["O", 0.5717, 0.1358, 0.6323], ["O", 0.865, 0.9825, 0.8496], ["Hf", 0.1934, 0.8116, 0.6456], ["O", 0.2426, 0.4684, 0.6342], ["O", 0.714, 0.4958, 0.8674], ["Si", 0.5711, 0.1155, 0.6836], ["O", 0.7926, 0.9315, 0.6243], ["O", 0.8723, 0.8729, 0.4444], ["O", 0.8374, 0.5336, 0.7018], ["Hf", 0.3573, 0.8135, 0.5528], ["Hf", 0.9338, 0.7026, 0.699], ["O", 0.5353, 0.5324, 0.4794], ["O", 0.0015, 0.7551, 0.5245], ["O", 0.1598, 0.7484, 0.4574], ["Si", 0.6285, 0.1098, 0.505], ["Si", 0.2198, 0.94, 0.8024], ["O", 0.7483, 0.8004, 0.691], ["O", 0.5783, 0.186, 0.5478], ["O", 0.2211, 0.6933, 0.5336], ["O", 0.4598, 0.2832, 0.9514], ["O", 0.8743, 0.1827, 0.8074], ["Si", 0.1492, 0.0623, 0.5031], ["O", 0.1738, 0.0589, 0.8295], ["O", 0.3049, 0.8417, 0.6948], ["O", 0.3743, 0.3617, 0.4527], ["O", 0.1445, 0.6269, 0.986], ["O", 0.7605, 0.6705, 0.6218], ["Si", 0.4847, 0.3693, 0.6961], ["Si", 0.744, 0.5596, 0.5843], ["O", 0.489, 0.7432, 0.5191], ["O", 0.1371, 0.4268, 0.5627], ["O", 0.3107, 0.8487, 0.8287], ["O", 0.0178, 0.4367, 0.6543], ["Si", 0.0566, 0.4106, 0.8087], ["Hf", 0.2786, 0.215, 0.8524], ["O", 0.3122, 0.364, 0.8875], ["O", 0.5155, 0.4644, 0.903], ["O", 0.8807, 0.5256, 0.5704]]}, "definitions": "The barrier for holes is the channel's valence edge less the insulator's, and that for electrons is the insulator's conduction edge less the channel's. By our own rule, the glass's valence edge passes over one filled level for every 20 anions, which in oxides usually puts it 0.2 to 0.7 eV under the highest, and with nitrogen can put it further. Its conduction edge passes over up to as many empty levels that are spread over fewer than ten atoms.", "run_times": ["r²SCAN and HSE06 on the channel's crystal in our DFT code (8 atoms): 26 s on 16 vCPUs (Intel Xeon).", "melt, quench and vibrations of the glass with PET-MAD, 6 runs (108 atoms): 848 to 2,033 s each on 4 vCPUs (AMD EPYC, Intel Xeon).", "r²SCAN relaxation of the glass in our DFT code, 6 runs (108 atoms): 125 to 521 s each on 16 vCPUs (AMD EPYC, Intel Xeon).", "levels of the glass in our DFT code, once with HSE06 and twice with dielectric-dependent PBE0, 6 runs (108 atoms): 339 to 556 s each on 16 vCPUs (AMD EPYC).", "melt and quench of the insulator on the channel with PET-MAD, 10 runs (224 atoms): 469 to 1,367 s each on 16 vCPUs (AMD EPYC, Intel Xeon).", "r²SCAN relaxation of the stack in our DFT code, 10 runs (224 atoms): 156 to 368 s each on 16 vCPUs (AMD EPYC, Intel Xeon)."]}